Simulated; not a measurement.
{"what": "The passage of one Au atom through graphene with a single C vacancy whose 3 rim atoms are replaced by N.", "series": ["Metals through graphene with a single C vacancy whose 3 rim atoms are replaced by N (the metal changes)", "Au through openings in graphene (the opening changes)"], "method": "Plane-wave PAW DFT in our DFT code, with a smooth cutoff about 510 eV, Gaussian smearing of 0.05 eV, a dipole correction and a search for lower electronic states at each minimum and top. Structures, and every value that names no other method, are from r²SCAN+rVV10 on a shifted 2×2 k-mesh, at its own lattice constant. The values of HSE06+rVV10, rev-vdW-DF2, RPBE are single points at those structures, and not their own minima or saddles. HSE06's rVV10 has our DFT code's own fitted damping. RPBE has no dispersion. Each value under energies includes the change that r²SCAN+rVV10 gave on a shifted 4×4 k-mesh. The periodic cell is neutral, with one guest, and the sheet free-standing, with no substrate, metal film or field. Energies are static, with no zero-point or thermal terms, and with collinear spin and no spin–orbit coupling.", "search": "The learned potential PET-MAD-S 1.6 proposed the structures: it dropped the atom on up to ten spots of each face (or of one, where they're alike) and put it at 16 random places in the sheet, all within 2.3 Å of the defect's middle, and relaxed 12 ways through, of which 1 had its minima relaxed in DFT. The minima and tops given here were then relaxed in r²SCAN+rVV10, with every atom free and the cell fixed, the tops by a climbing elastic band. The atom was also dropped into the widest channel in r²SCAN+rVV10 itself. The path is the lowest over all those hops, which may be joined through copies by symmetry. Hops that looked far lower than the highest weren't climbed. No path was tried on which the atom stays behind in place of one of the sheet's, so a lower route may exist.", "lab_check": "The barriers are unchecked, as we found no measured one for a metal's passage through a known opening. Against related measurements, mostly on supported sheets or bulk crystals, r²SCAN+rVV10 missed two of our marks. Taking a top under the free atom's energy plus 0.3 eV as passable, it gave 4 of 5 reported outcomes (3 of them inferred with DFT's help), but not the only one that was blocked, Au at bilayer silica. For K on graphene it gave a binding 46% (0.46 eV) stronger, and a height just over 7% lower, than those on graphite, against marks of 25% and 7%. It met our marks on 6 bond lengths in graphene's holes (1.2% off on average; 4 are EXAFS fits of N-doped carbon powders) and on adatoms' sites and magnetism (5 of 6 right, but not Co's site).", "known_errors": "The search can miss a lower path or minimum. A second one, with other random starts and twice the effort, moved 5 of 58 random cases' barriers by over 0.1 eV: one down by 0.4 eV (53%), and four up by 8 to 14%. Another learned potential led DFT to a barrier over 0.1 eV lower in 2 of 27 (by 4 to 5%), and to such a deeper minimum in 1 of 28 (by 7% of its binding). Cells about twice as large moved 10 barriers by 0.05 eV on average (1.5% of their mean, but 45% of the smallest), and their binding energies by up to 7%, though the cases that depend most on the k-mesh weren't among them. In 4 cases VASP, on the same structures, differed by up to 0.02 eV in the barrier (at most 8%) and up to 0.13 eV in the binding energy (29% of that one).", "definitions": "A minimum counts if the guest has pulled none of the sheet's atoms from its place and lies within 3.1 Å of the defect's axis, or else only where no other was found. A landing is the lowest such one that an atom dropped from that side relaxed into, which can lie within the sheet, or at which the proposed paths stopped at over 0.5 Å from the middle on that side, if the way from there has the same top. A barrier is the path's top over that landing, so it leaves out the energy to get away again afterwards. The binding energy is the free atom's and the empty sheet's, less that of the deepest minimum that counts, which needn't lie on the path. A height is over the sheet's middle plane, as that lies about the atom. The solid metal is fcc Au.", "empty_sheet": {"cell": "N3C68", "unstrained_lattice_constant_A": 2.455, "faces_are_alike": true, "widest_straight_channel_radius_to_the_nuclei_A": 1.5, "buckling_A": 0.37, "cell_moment_muB": {"r²SCAN+rVV10": 1.0, "HSE06+rVV10": 1.0, "rev-vdW-DF2": 0.68, "RPBE": 0.87}, "work_function_of_the_upper_face_eV": 4.62, "about": "This is the lowest form that was found from starts near the plain cut. One whose atoms have hopped to other sites could be lower.", "largest_move_as_the_opening_relaxed_A": 0.21}, "free_atom_moment_muB": {"r²SCAN+rVV10": 1.0, "HSE06+rVV10": 1.0, "rev-vdW-DF2": 1.0, "RPBE": 1.0}, "energies": {"barrier_from_above_eV": {"r²SCAN+rVV10": 3.61, "HSE06+rVV10": 4.05, "rev-vdW-DF2": 3.4, "RPBE": 3.43}, "binding_energy_eV": {"r²SCAN+rVV10": 1.62, "HSE06+rVV10": 1.56, "rev-vdW-DF2": 1.46, "RPBE": 0.63}, "top_over_the_free_atom_eV": {"r²SCAN+rVV10": 1.98, "HSE06+rVV10": 2.48, "rev-vdW-DF2": 1.94, "RPBE": 2.8}, "deepest_minimum_over_the_solid_metal_eV": {"r²SCAN+rVV10": 2.19}, "top_over_the_solid_metal_eV": {"r²SCAN+rVV10": 5.8}, "deepest_minimum_over_an_adatom_on_the_perfect_sheet_eV": {"r²SCAN+rVV10": -1.12, "HSE06+rVV10": -1.26, "rev-vdW-DF2": -1.09, "RPBE": -0.84}, "top_over_an_adatom_on_the_perfect_sheet_eV": {"r²SCAN+rVV10": 2.49, "HSE06+rVV10": 2.79, "rev-vdW-DF2": 2.31, "RPBE": 2.59}}, "agreement": {"barrier_from_above": "The 4 functionals span 0.65 eV (18% of r²SCAN+rVV10's value), and agree on the sign.", "binding_energy": "The 4 functionals span 0.99 eV (61% of r²SCAN+rVV10's value), and agree on the sign.", "top_over_the_free_atom": "The 4 functionals span 0.86 eV (43% of r²SCAN+rVV10's value), and agree on the sign."}, "rates": {"about": "log₁₀ of the passages a second of an atom at the upper landing, by Arrhenius's law with an assumed, and not calculated, attempt frequency of 10¹³ per second. It leaves out getting away on the far side, and the atom's leaving by easier ways.", "at_100_C": {"r²SCAN+rVV10": -35.8, "HSE06+rVV10": -41.7, "rev-vdW-DF2": -32.9, "RPBE": -33.3, "spread_in_decades": 8.8}, "at_400_C": {"r²SCAN+rVV10": -14.0, "HSE06+rVV10": -17.3, "rev-vdW-DF2": -12.5, "RPBE": -12.7, "spread_in_decades": 4.9}}, "landing_from_above": {"height_A": 1.83, "nearest_neighbours_A": {"N": [2.3, 2.31, 2.31]}, "guest_hirshfeld_moment_muB": 0.0, "guest_bader_charge_e": 0.42, "largest_move_of_a_sheet_atom_A": 0.38, "cell_moment_muB": {"r²SCAN+rVV10": 0.0, "HSE06+rVV10": 0.0, "rev-vdW-DF2": 0.0, "RPBE": 0.0}, "work_function_of_the_upper_face_eV": 4.14}, "top_of_the_path": {"height_A": -1.16, "nearest_neighbours_A": {"N": [1.9, 1.97]}, "guest_hirshfeld_moment_muB": 0.0, "guest_bader_charge_e": 0.53, "sheet_bonds_opened": ["C–N from 1.33 to 2.01 Å"], "largest_move_of_a_sheet_atom_A": 1.65, "cell_moment_muB": {"r²SCAN+rVV10": 0.0, "HSE06+rVV10": 0.0, "rev-vdW-DF2": 0.0, "RPBE": 0.0}, "work_function_of_the_upper_face_eV": 4.32, "energy_of_bending_the_sheet_alone_eV": 4.86}, "path": {"about": "From above to below, in r²SCAN+rVV10, without the finer mesh. Energies count from the landing from above, and the images' include the smearing's entropy.", "steps": [{"minimum_eV": 0.0, "height_A": 1.83, "nearest_neighbours_A": {"N": [2.3, 2.31, 2.31]}}, {"hop": "climbed", "top_eV": 3.51, "images_height_A": [1.83, 1.69, 0.87, 0.31, 0.0, -0.47], "images_eV": [0.0, 0.36, 3.51, 2.21, 2.02, 2.06], "images_cell_moment_muB": [0.0, 0.0, 0.0, 2.0, 2.0, 0.0]}, {"minimum_eV": 2.06, "height_A": -0.47, "nearest_neighbours_A": {"N": [1.97, 2.0, 2.05], "C": [2.0]}}, {"hop": "climbed", "top_eV": 3.61, "images_height_A": [-0.47, -1.16, -1.69, -1.87, -1.83], "images_eV": [2.06, 3.61, 1.0, 0.12, 0.0], "images_cell_moment_muB": [0.0, 0.0, 0.0, 0.0, 0.0]}, {"minimum_eV": 0.0, "height_A": -1.83, "nearest_neighbours_A": {"N": [2.3, 2.31, 2.31]}}], "crosses_this_far_from_the_axis_A": 0.7}, "structures": {"about": "Cartesian positions in Å, from r²SCAN+rVV10, of the guest and of 24 of the sheet's atoms about its way.", "cell": [[14.728, 0.0, 0.0], [-7.364, 12.755, 0.0], [0.0, 0.0, 14.0]], "empty": ["N 1.30 -0.75 -0.04", "C -1.17 2.14 -0.05", "N -0.01 1.50 -0.17", "C -1.22 3.56 -0.01", "C 1.27 -2.08 0.02", "C 2.47 -2.84 0.02", "C 2.44 -0.06 -0.05", "C 3.70 -0.72 -0.03", "C 1.16 2.13 -0.10", "C 2.41 1.39 -0.09", "C 0.00 4.27 -0.02", "C 1.22 3.56 -0.03", "C 3.70 -2.13 0.00", "C 3.64 2.10 -0.06", "C -3.69 -0.72 0.01", "C -3.69 -2.13 0.02", "C -2.47 -2.83 0.03", "C -2.44 -0.05 0.07", "N -1.30 -0.74 0.20", "C -3.65 2.10 0.01", "C -2.41 1.39 0.01", "C 0.00 -4.20 0.05", "C -1.26 -2.08 0.10", "C 0.00 -2.78 0.07"], "landing_from_above": ["Au 0.00 -0.01 1.95", "N 1.31 -0.76 0.22", "C -1.19 2.15 0.10", "N 0.00 1.51 0.21", "C -1.23 3.56 0.02", "C 1.27 -2.10 0.11", "C 2.47 -2.84 0.02", "C 2.45 -0.05 0.12", "C 3.70 -0.72 0.02", "C 1.19 2.15 0.11", "C 2.42 1.39 0.09", "C 0.00 4.27 0.01", "C 1.23 3.56 0.03", "C 3.70 -2.13 0.01", "C 3.65 2.11 0.03", "C -3.70 -0.72 0.00", "C -3.70 -2.13 -0.01", "C -2.47 -2.84 0.01", "C -2.45 -0.05 0.10", "N -1.31 -0.76 0.20", "C -3.65 2.11 0.01", "C -2.42 1.39 0.07", "C 0.00 -4.22 0.02", "C -1.27 -2.10 0.10", "C 0.00 -2.79 0.08"], "top_of_the_path": ["Au -0.21 0.27 -1.60", "N 1.30 -0.73 -0.13", "C -1.30 2.14 -0.72", "N 0.48 2.05 -1.65", "C -1.22 3.52 -0.42", "C 1.25 -2.09 -0.10", "C 2.46 -2.84 -0.03", "C 2.45 -0.03 -0.15", "C 3.69 -0.72 -0.02", "C 1.38 2.26 -0.68", "C 2.46 1.42 -0.24", "C 0.03 4.26 -0.27", "C 1.29 3.61 -0.23", "C 3.69 -2.13 0.02", "C 3.67 2.12 0.04", "C -3.73 -0.74 0.03", "C -3.72 -2.15 0.15", "C -2.49 -2.86 0.12", "C -2.54 -0.09 -0.35", "N -1.47 -0.88 -0.62", "C -3.69 2.10 -0.18", "C -2.48 1.37 -0.46", "C -0.01 -4.22 0.04", "C -1.31 -2.15 -0.19", "C -0.02 -2.79 -0.11"]}, "run_times": ["relaxation with r²SCAN+rVV10 in our DFT code (2 atoms): 4 s on 8 vCPUs (AMD EPYC).", "starting structures, relaxed by the learned potential PET-MAD-S 1.6 (71 atoms): 63 s on 4 vCPUs (AMD EPYC).", "r²SCAN+rVV10 relaxations in our DFT code, with searches for lower electronic states, 9 runs (71 to 72 atoms): 146 to 407 s each on 16 vCPUs (AMD EPYC).", "a search for resting places and paths, by the learned potential PET-MAD-S 1.6 (72 atoms): 745 s on 8 vCPUs (AMD EPYC).", "r²SCAN+rVV10 climbing elastic band in our DFT code, with a search for lower electronic states at its top, 2 runs (72 atoms): 1,194 to 2,006 s each on 16 vCPUs (AMD EPYC).", "single points in our DFT code, with searches for lower electronic states, by r²SCAN+rVV10, rev-vdW-DF2, RPBE, 4 runs (1 to 72 atoms): 49 to 641 s each on 16 vCPUs (AMD EPYC).", "HSE06+rVV10 single point in our DFT code, started from r²SCAN+rVV10's, with searches for lower electronic states, 3 runs (1 to 72 atoms): 19 to 43 s each on one H200.", "HSE06+rVV10 single point in our DFT code, started from r²SCAN+rVV10's, with searches for lower electronic states (72 atoms): 32 s on one H100.", "single points in our DFT code, with searches for lower electronic states, by r²SCAN+rVV10 (71 atoms): 174 s on 16 vCPUs (AMD EPYC).", "r²SCAN+rVV10 relaxation of the solid metal in our DFT code (1 atoms): 14 s on 8 vCPUs (AMD EPYC)."]}